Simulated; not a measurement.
{"formula": "CaScSb", "space_group": "P4/nmm", "property": "magnetic ordering temperature, exchange couplings and magnons", "method": {"name": "r²SCAN linear response, with a classical Monte Carlo", "program": "The DFT code and UppASD 6.0.2"}, "notes": ["The spins are turned slightly, with all the electrons free to relax, and the energy is mapped on E = −Σ J e·e over pairs of unit vectors, so a positive J favours parallel spins.", "The model leaves out anisotropy, which can hold a collinear order against a small gain.", "The Curie–Weiss temperature is much rougher than an ordering temperature, and can have the wrong sign where couplings compete.", "A coupling's neighbours are the number of such pairs that an atom of its first site has, on average.", "The values leave out spin–orbit coupling.", "The remaining notes are on the crystal's structure and ground state.", "r²SCAN+rVV10 can give a metal moments that are too large, or that the real one lacks, and can choose the wrong order."], "caution": "Some of these results are doubtful; see the notes after them.", "values": {"neel_temperature_K": null, "mean_field_temperature_K": null, "curie_weiss_temperature_K": 143, "model_keeps_the_order": false, "magnon_bandwidth_meV": null, "mean_spins_with_what_they_induce_μB": {"Sc": 0.64}, "chief_couplings": [{"pair": "Sc–Sc", "distance_Å": 3.15, "neighbours": 2, "spins": "parallel", "J_meV": 30.6}, {"pair": "Sc–Sc", "distance_Å": 3.15, "neighbours": 2, "spins": "opposed", "J_meV": 2.7}, {"pair": "Sc–Sc", "distance_Å": 4.45, "neighbours": 4, "spins": "opposed", "J_meV": -7.3}, {"pair": "Sc–Sc", "distance_Å": 6.3, "neighbours": 2, "spins": "parallel", "J_meV": -5.1}, {"pair": "Sc–Sc", "distance_Å": 6.3, "neighbours": 2, "spins": "parallel", "J_meV": -1.1}, {"pair": "Sc–Sc", "distance_Å": 7.04, "neighbours": 8, "spins": "half opposed", "J_meV": 1.5}, {"pair": "Sc–Sc", "distance_Å": 8.76, "neighbours": 4, "spins": "parallel", "J_meV": 0.6}, {"pair": "Sc–Sc", "distance_Å": 8.76, "neighbours": 4, "spins": "opposed", "J_meV": -0.3}]}, "structure": {"origin_choice": 2, "cell": {"a": 4.453, "c": 8.175}, "sites": [["Ca", "2c", 0.25, 0.25, 0.3459], ["Sc", "2a", 0.75, 0.25, 0], ["Sb", "2c", 0.25, 0.25, 0.7456]], "relaxed_in": "r²SCAN+rVV10", "starting_structure": "a calculated one from the Alexandria database"}, "ground_state": {"method": "r²SCAN+rVV10", "program": "dft", "energy_above_hull_meV_per_atom": 36, "magnetic_order": "antiferromagnetic", "kind_of_order_is_decided_in_this_method": false}, "notes_on_the_results": {"notes": ["With all its spins parallel, the crystal lies 1.8 meV per spin above this order in r²SCAN+rVV10, which is far more than in the model. So its spins don't follow the model, and none of these values can be relied on.", "In this calculation it is a metal.", "All of one atom's couplings add up to: Sc +75.7 meV. In such a sum each counts as positive where it favours this order. The model fades them out between 12 and 24 Å, and each sum is of the faded ones, though the chief couplings are given whole. Pairs that the crystal's symmetry relates have different couplings in this order, which no Heisenberg model on a rigid lattice would give. One cause may be that the order strains the cell, so that the pairs' lengths differ from those listed by up to 0.08 Å. The couplings are therefore averaged for all but the magnons, and then add up to: Sc +12.4 meV. In the model, parallel spins lie 12 meV per spin below this order, with the structure held.", "Cooled in UppASD, the model ends in a spiral or canted state, 12 meV per spin below this order. That gain is 66.7% of the cooled state's energy. In that state the Sc–Sc pairs at 3.15 Å that are opposed in this order have a mean cosine of +0.90, and the Sc–Sc pairs at 4.45 Å that are opposed in this order have a mean cosine of +0.81.", "In a classical Monte Carlo (UppASD) the cooled state orders at 39 K, against 144 K in mean field. Since that state isn't the collinear order that was calculated, neither of its temperatures is given as a value. Couplings from small turns may not hold so far from the calculated order, so they suggest only that turning some spins would lower it. Moments this small change their size as they turn, which the model leaves out, so the temperatures may be wrong by a factor of two or more.", "The response is on a k-mesh of 256 points, with a smearing of 0.1 eV.", "A metal's distant couplings converge slowly. In our test on 142 metals of up to 16 atoms, by the force theorem, a k-mesh 1.5 times as fine, with the couplings faded out by 36 Å, changed the mean-field temperature by a median 1%. It changed those stiffnesses and magnon speeds that we would give as values by a median 3%, and one in ten by over 14%, and it reversed the order's stability against small turns in 9 of the metals.", "The remaining notes are on the crystal's structure and ground state.", "The crystal lies 36 meV per atom above another structure of this formula, one from Alexandria in space group I4/mmm.", "The magnetic order is undecided, since the lowest states are too close to rank with confidence.", "In its magnetic order, a distortion strains the crystal by up to 1.2%, which is averaged out in the structure that is given."]}, "run_times": {"this_property": ["r²SCAN single point (12 atoms, 72 k-points, spin-polarised, light settings): 22 s on 4 vCPUs (Intel Xeon).", "r²SCAN single point with exchange couplings (12 atoms, 256 k-points, spin-polarised): 11 min on 16 vCPUs (Intel Xeon).", "UppASD, classical Heisenberg Monte Carlo temperature scan with the model's ground state and spin waves (4 spins and 1,392 couplings per cell, supercells of some thousands of spins): 14 min on 2 vCPUs (AMD EPYC).", "Together these used 3.4 vCPU-hours."]}}